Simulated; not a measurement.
{"formula": "C15H17N3O2", "space_group": "P-1", "property": "Bader charges", "method": {"name": "r²SCAN+rVV10, with Bader's analysis of the density", "program": "our DFT code", "known_error": "In our tests on over 100 crystals, our DFT code's and VASP's mean charges of an element differed by 0.01 e in the median, and by about 0.3 e at most, in perchlorates, where our DFT code's match a calculation with all the electrons."}, "notes": ["Sites are numbered by element in the order of the structure's list, and are given only where an element's atoms differ by 0.05 e or more.", "A Bader charge is not an oxidation state: in a salt it's usually smaller, and in an alloy it also counts how the atoms share the space.", "Our own script averages the atoms' charges, and gives any maximum of the density on a bond between two like atoms of a non-metal or metalloid to those atoms.", "The remaining notes are on the crystal's structure and ground state.", "In a crystal of molecules, the gap in r²SCAN+rVV10 was typically 35 to 45% narrower than by G₀W₀ in our tests."], "structure": {"cell": {"a": 7.469, "b": 8.213, "c": 12.298, "alpha": 70.45, "beta": 84.79, "gamma": 64.29}, "sites": [["C", "2i", 0.0177, 0.4731, 0.1705], ["C", "2i", 0.0144, 0.9867, 0.2481], ["C", "2i", 0.0494, 0.9386, 0.8683], ["C", "2i", 0.1221, 0.9965, 0.6668], ["C", "2i", 0.1623, 0.5849, 0.599], ["C", "2i", 0.1813, 0.3792, 0.808], ["C", "2i", 0.206, 0.5145, 0.512], ["C", "2i", 0.2522, 0.8456, 0.9001], ["C", "2i", 0.2835, 0.4804, 0.7122], ["C", "2i", 0.3222, 0.9077, 0.3599], ["C", "2i", 0.3139, 0.2663, 0.9196], ["C", "2i", 0.3245, 0.905, 0.6994], ["C", "2i", 0.3457, 0.7226, 0.2497], ["C", "2i", 0.3899, 0.8295, 0.8155], ["C", "2i", 0.374, 0.3275, 0.5158], ["H", "2i", 0.0059, 0.6301, 0.8573], ["H", "2i", 0.0592, 0.0463, 0.0668], ["H", "2i", 0.0338, 0.7188, 0.5921], ["H", "2i", 0.0897, 0.5441, 0.1027], ["H", "2i", 0.072, 0.0527, 0.5765], ["H", "2i", 0.1203, 0.3946, 0.2473], ["H", "2i", 0.114, 0.5912, 0.4316], ["H", "2i", 0.1541, 0.2806, 0.7771], ["H", "2i", 0.2354, 0.2042, 0.9879], ["H", "2i", 0.3006, 0.7845, 0.9911], ["H", "2i", 0.3112, 0.5797, 0.7418], ["H", "2i", 0.3176, 0.2334, 0.5009], ["H", "2i", 0.3527, 0.3602, 0.9481], ["H", "2i", 0.4309, 0.8943, 0.6331], ["H", "2i", 0.4516, 0.1488, 0.9103], ["H", "2i", 0.4746, 0.3488, 0.4474], ["H", "2i", 0.4518, 0.2439, 0.16], ["O", "2i", 0.2564, 0.023, 0.4118], ["O", "2i", 0.3019, 0.6605, 0.1843], ["N", "2i", 0.2218, 0.8858, 0.2799], ["N", "2i", 0.4784, 0.3504, 0.6894], ["N", "2i", 0.4852, 0.2305, 0.6287]], "relaxed_in": "r²SCAN+rVV10", "starting_structure": "a measured one from the Crystallography Open Database"}, "values": {"mean_charges_e": {"C": 0.31, "H": 0.05, "O": -1.25, "N": -1.02}, "charges_of_unlike_sites_e": {"C1": -0.02, "C2": 0.34, "C3": -0.02, "C4": -0.03, "C5": -0.06, "C6": 0.06, "C7": -0.08, "C8": -0.04, "C9": 0.37, "C10": 1.95, "C11": -0.02, "C12": -0.04, "C13": 1.96, "C14": -0.04, "C15": 0.33, "H1": 0.0, "H2": 0.06, "H3": 0.1, "H4": 0.03, "H5": 0.09, "H6": 0.02, "H7": 0.06, "H8": 0.02, "H9": 0.0, "H10": 0.1, "H11": 0.08, "H12": 0.09, "H13": 0.01, "H14": 0.07, "H15": 0.0, "H16": 0.06, "H17": 0.06, "N1": -1.31, "N2": -0.91, "N3": -0.84}, "mean_basin_volumes_Å3": {"C": 9.2, "H": 6.5, "O": 18.2, "N": 10.5}}, "ground_state": {"method": "r²SCAN+rVV10", "program": "our DFT code", "energy_above_hull_meV_per_atom": 189, "magnetic_order": "none"}, "notes_on_the_results": {"notes": ["The remaining notes are on the crystal's structure and ground state.", "Its volume ends 6% smaller than in the measured structure from which it began. The calculation leaves out thermal and zero-point expansion."]}, "run_times": {"this_property": ["Our DFT code, r²SCAN+rVV10 single point with Bader charges (74 atoms, 75 k-points): 24 s on 16 vCPUs (AMD EPYC)."]}}